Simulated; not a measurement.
{"formula": "C28H22Br4O4", "space_group": "P-1", "property": "refractive index and optical absorption", "method": {"name": "r²SCAN+rVV10 by independent particles, moved to HSE06's gap, without excitons, local fields, phonons or spin–orbit coupling", "program": "dft", "known_error": "In our tests on three crystals of molecules or rare-gas atoms the refractive index was 6 to 9% too high, partly because their relaxed cells are denser than the measured ones."}, "notes": ["Local fields, which are strong in a molecule or a molecular ion, would lower the index most along its bonds, and can halve the birefringence, though they hardly changed a carbonate's.", "The onsets rest on HSE06's gap, which is too narrow in such crystals, and leave out excitons, which lower a real edge and so take back much of that error, or reverse it. In our two tests, that gap lay 0.3 and 0.4 eV above the measured edge of absorption.", "Coordinates of k are in the reciprocal axes of the conventional cell."], "caution": "The crystal's structure or ground state is in some doubt; see the notes after the results.", "values": {"refractive_index_at_long_wavelengths": 2.28, "electronic_permittivity": 5.42, "refractive_index_at_589_nm": 1.62, "refractive_index_at_589_nm_by_polarisation": {"at 19° from c": 1.77, "at 33° from a": 1.08, "nearly perpendicular to the ac plane": 2.05}, "birefringence_at_long_wavelengths": 1.045, "birefringence_at_589_nm": 0.973, "abbe_number": null, "onset_of_direct_absorption_at_1_per_μm_eV": 1.36, "onset_above_band_gap_eV": 0.03, "onset_of_direct_absorption_at_10_per_μm_eV": 1.36, "direct_absorption_at_589_nm_per_μm": 26, "efficiency_of_an_ideal_solar_cell_0.5_μm_thick_by_direct_absorption_percent": 30.6}, "structure": {"cell": {"a": 7.679, "b": 8.138, "c": 10.13, "alpha": 75.14, "beta": 75.26, "gamma": 84.37}, "sites": [["C", "2i", 0.0302, 0.0128, 0.0568], ["C", "2i", 0.0596, 0.1798, 0.0674], ["C", "2i", 0.063, 0.8733, 0.1682], ["C", "2i", 0.114, 0.2077, 0.1772], ["C", "2i", 0.1197, 0.893, 0.2798], ["C", "2i", 0.1354, 0.3813, 0.1926], ["C", "2i", 0.1478, 0.7464, 0.3964], ["C", "2i", 0.149, 0.064, 0.2886], ["C", "2i", 0.3444, 0.9363, 0.711], ["C", "2i", 0.3791, 0.0987, 0.7206], ["C", "2i", 0.3826, 0.8004, 0.819], ["C", "2i", 0.4421, 0.8221, 0.9303], ["C", "2i", 0.441, 0.1225, 0.8307], ["C", "2i", 0.4706, 0.9861, 0.9405], ["H", "2i", 0.036, 0.2895, 0.9864], ["H", "2i", 0.0404, 0.7451, 0.1656], ["H", "2i", 0.0281, 0.4102, 0.279], ["H", "2i", 0.0492, 0.7554, 0.4937], ["H", "2i", 0.1323, 0.6259, 0.3728], ["H", "2i", 0.1287, 0.4767, 0.0962], ["H", "2i", 0.2629, 0.3897, 0.2192], ["H", "2i", 0.2804, 0.7468, 0.4175], ["H", "2i", 0.2579, 0.9945, 0.5335], ["H", "2i", 0.4667, 0.7098, 0.0086], ["H", "2i", 0.4668, 0.2509, 0.83], ["O", "2i", 0.202, 0.0916, 0.3874], ["O", "2i", 0.2794, 0.9003, 0.6136], ["Br", "2i", 0.3397, 0.2908, 0.5785], ["Br", "2i", 0.3499, 0.5783, 0.8048]], "relaxed_in": "r²SCAN+rVV10", "starting_structure": "a measured one from the Crystallography Open Database"}, "ground_state": {"method": "r²SCAN+rVV10", "program": "dft", "energy_above_hull_meV_per_atom": 214, "magnetic_order": "none"}, "notes_on_the_results": {"notes": ["Every transition is moved up by 0.42 eV, which makes the least direct gap 1.36 eV, as in HSE06. The band gap in HSE06 is 1.32 eV, and without phonons nothing is absorbed between the two.", "The transition across r²SCAN+rVV10's least direct gap, at the zone-boundary point k = (0.5, 0, 0.5), is allowed: its Kane energy 2|p|²/m is 1.00 eV, as a mean over polarisations.", "Some polarisation reaches 1 per μm at 1.36 eV, and each has done so by 2.90 eV. But they don't all reach it at once until 3.86 eV.", "Up to 8 eV, the mean ε₂, smoothed by 0.1 eV, has 6 peaks, of which the lowest in energy and the most prominent are 5.1 at 1.4 eV, 8.3 at 1.9 eV, 2.7 at 3.7 eV and 4.3 at 4.9 eV.", "Light of 589 nm lies above the direct gap, so the index there is the real part of a complex one, which we haven't tested and which can change fast with the wavelength. The mean index doesn't rise from 656 nm to 486, where it is 2.44 and 1.17, so it has no Abbe number.", "The mean indices, the absorption, its onsets and the efficiency are from n and k averaged over the three principal polarisations, whose permittivities are the eigenvalues of the complex tensor. The electronic permittivity is the mean of those eigenvalues in the static limit, and so needn't be the mean index squared. At 589 nm the three polarisations have indices of 1.01, 1.80 and 2.05, and coefficients 4πk/λ of 2.0, 74 and 0.10 per μm. The principal polarisations aren't all linear here, so their indices differ from those of linear ones, which give the birefringence. The onsets that are given for single polarisations are for linear ones, which needn't be these. Where the polarisations differ much, a real film or powder can be far from their mean, depending on its grains' size and orientation. Strong transitions at lower photon energies push at least one polarisation's ε₁ near or below zero there. Local fields and those transitions' lifetimes would move and weaken that resonance, so the values at this wavelength are only rough.", "Sunlight (AM1.5G) offers 35.4 mA/cm² above the band gap of 1.32 eV, of which a film 500 nm thick on a mirror, with no reflection at its front, absorbs 32.5. With only the radiative loss of a perfect absorber with that gap, a film's efficiency would be 30.6%.", "The remaining notes are on the crystal's structure and ground state.", "In our tests on crystals of molecules, so narrow a gap in r²SCAN+rVV10 was typically 25 to 40% narrower than HSE06's, which may itself be too narrow."]}, "run_times": {"this_property": ["HSE06 single point with band energies (58 atoms, 24 k-points, bands at 6 k-points): 52 s on 32 vCPUs (Intel Xeon).", "r²SCAN+rVV10 single point with independent-particle optics (58 atoms, 60 k-points, 235 bands, k·p interpolation between the k-points): 44 s on 16 vCPUs (AMD EPYC).", "r²SCAN+rVV10 single point with independent-particle optics (58 atoms, 60 k-points, 1 k-point for the optics, 70 empty bands): 63 s on 16 vCPUs (Intel Xeon).", "Together these used 56 vCPU-minutes."]}}